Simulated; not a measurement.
{"formula": "SrCa3O4", "space_group": "Pm-3m", "property": "dielectric response", "method": {"name": "r²SCAN perturbation theory, at 0 K", "program": "dft", "known_error": "In our tests against measurements, in r²SCAN, electronic permittivities of main-group and closed-shell compounds were typically 4% too high (65 crystals), and static ones under 20 were 4% off (85, mostly measured at room temperature)."}, "notes": ["The indices and the reflectance, at normal incidence, hold well below the gap and above the vibrations, and the polarisability is by Clausius and Mossotti's relation.", "Tensors have x along a and y in the plane of a and b, and a Born tensor is that of the atom at its site's listed position, with a row for each direction of the field. An element's sites are numbered in the structure's order.", "The listed frequencies are harmonic, at Γ and transverse, with each degenerate set given once. Stability away from Γ wasn't calculated.", "The remaining notes are on the crystal's structure and ground state.", "The gap in r²SCAN is typically 20 to 30% too narrow, by our tests."], "values": {"static_permittivity": 18.2, "electronic_permittivity": 3.53, "ionic_permittivity": 14.7, "refractive_index": 1.88, "principal_refractive_indices": [1.878, 1.878, 1.878], "birefringence": 0.0, "reflectance_below_the_gap": 0.093, "electronic_polarisability_Å3_per_formula_unit": 12.9, "static_permittivity_tensor": [[18.2, 0, 0], [0, 18.2, 0], [0, 0, 18.2]], "electronic_permittivity_tensor": [[3.53, 0, 0], [0, 3.53, 0], [0, 0, 3.53]], "born_charges_e": [{"site": "Sr", "mean": 2.42}, {"site": "Ca", "mean": 2.33, "tensor": [[2.3, 0, 0], [0, 2.35, 0], [0, 0, 2.35]]}, {"site": "O1", "mean": -2.33}, {"site": "O2", "mean": -2.36, "tensor": [[-2.45, 0, 0], [0, -2.32, 0], [0, 0, -2.32]]}], "infrared_active_frequencies_cm-1": [153, 220, 248, 333, 406], "permittivity_that_each_adds": [1.14, 12.4, 0.24, 0.26, 0.65], "other_optical_frequencies_cm-1": [196, 228], "highest_polar_longitudinal_frequency_cm-1": 545}, "structure": {"cell": {"a": 4.901}, "sites": [["Sr", "1a", 0, 0, 0], ["Ca", "3c", 0, 0.5, 0.5], ["O", "1b", 0.5, 0.5, 0.5], ["O", "3d", 0.5, 0, 0]], "relaxed_in": "r²SCAN", "starting_structure": "a calculated one from the Materials Project"}, "ground_state": {"method": "r²SCAN", "program": "dft", "energy_above_hull_meV_per_atom": 45, "magnetic_order": "none"}, "notes_on_the_results": {"notes": ["Of the 14.7 that the ions add to the mean permittivity, 12.4 comes from the vibration at 220 cm⁻¹ (kinetic energy 61% O and 38% Ca). The lowest vibration that adds 0.1 or more is at 153 cm⁻¹ (46% Sr, 34% Ca and 20% O), and adds 1.14. The polar vibrations' mean frequency, weighted by what each adds and taken over inverse squares, is 216 cm⁻¹.", "The lowest optical vibration's kinetic energy is 46% Sr, 34% Ca and 20% O, and the highest one's 92% O.", "The structure's symmetry forbids piezoelectricity."]}, "run_times": {"this_property": ["r²SCAN DFPT Γ-point phonons, permittivity and Born charges with their ground state (8 atoms, 5×5×5 k-mesh, further k-points of its own for the field's response): 37 s on 4 vCPUs (Intel Xeon Platinum 8375C)."]}}